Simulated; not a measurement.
{"formula": "Ag2(NH3)4SO4", "space_group": "P-42_1c", "property": "lattice thermal conductivity", "of": {"temperature_K": 300}, "method": {"name": "the phonons' Boltzmann equation with three-phonon, four-phonon and isotope scattering, and wave-like tunnelling between branches, on forces from r²SCAN+rVV10", "program": "The DFT code, phono3py 4.13 and FourPhonon 1.3, with our own scripts for the force constants", "known_error": "In our tests near 300 K, some in PBEsol, crystals that were too anharmonic for this method or had imaginary modes came out at 0.3 to 4 times the measured value."}, "notes": ["Wavevectors q are in the reciprocal axes of the conventional cell.", "The remaining notes are on the crystal's structure and ground state.", "r²SCAN+rVV10 puts Cu's and Ag's filled d levels too high, so such a compound's gap is typically 0.6 to 1.1 eV too narrow, and can close."], "caution": "Some of these results are doubtful; see the notes after them.", "structure": {"cell": {"a": 8.359, "c": 6.253}, "sites": [["Ag", "4d", 0, 0.5, 0.0097], ["O", "8e", 0.0595, 0.1327, 0.1361], ["N", "8e", 0.1129, 0.7256, 0.4924], ["H", "8e", 0.0659, 0.7869, 0.3653], ["H", "8e", 0.1021, 0.7952, 0.626], ["H", "8e", 0.2322, 0.7072, 0.4645], ["S", "2a", 0, 0, 0]], "relaxed_in": "r²SCAN+rVV10", "starting_structure": "a measured one from the Crystallography Open Database"}, "values": {"conductivity_W_per_m_K": null}, "ground_state": {"method": "r²SCAN+rVV10", "program": "dft", "energy_above_hull_meV_per_atom": 43, "magnetic_order": "none"}, "notes_on_the_results": {"notes": ["The conductivity isn't settled, since the calculation gives its phonons a mean width of 23.3% of their frequencies, counting none as over 100%, which is too wide for the method, whose limit is 8%. That width may be the method's error, since the crystal has stiff bonds, with phonons up to 3450 cm⁻¹, and where such bonds swing, as in a molecular ion, this method can overstate four-phonon scattering. Without four-phonon scattering, whose calculated rates are unsure once they are so high, the mean width would be 4.4%. The fitted force constants give no imaginary phonon.", "Much of the heat would pass by tunnelling between modes, which this method overestimates in a crystal of weakly bound layers, chains or molecules. The solution itself came to 1.33 W/(m K), as a mean over directions. That and the figures below may be far off, and count as no values. In our tests, crystals that were too anharmonic mostly came out at 0.4 to 0.9 times their measured conductivities, but CuI at 4 times. The force constants were fitted to the forces in 36 randomly displaced supercells, with Born charges found by perturbation theory with r²SCAN.", "By direction, the solution came to 1.26 W/(m K) in the plane of a and b, and 1.49 along c. The lowest isn't settled, since much of it is tunnelling between modes, which this method overestimates across weakly bound layers or chains.", "The heat capacity is 2.01 MJ/(m³ K). In displacements as large as classical thermal motion's, the cubic forces are 16% of the harmonic ones. The strongest bonds set that figure, which says little of a loosely held atom. Over all the modes, most of which carry little heat, the phonons' widths are on average 23.3% of their frequencies, and would be 4.4% without four-phonon scattering. Four-phonon collisions make 39% of the scattering of those that carry the heat.", "Half of the heat is carried by phonons below 28 cm⁻¹, and nine tenths below 198, in a spectrum that reaches 3450 and whose widest gap runs from 1703 to 3297. Half is carried by free paths of over 4.7 nm, in modes that hold 0.50% of the heat capacity. Half is carried by phonons that are faster than 1.6 km/s, and half by those that live longer than 3.5 ps. These medians follow whichever modes still carry the heat, so more scattering can raise them.", "By frequency, in steps of 25 cm⁻¹ from zero, the shares of the heat are 41, 22, 8, 8, 3, 7, 0, 2, 2 and 3%, with 4% above 250. By branch, counted from the lowest at each wavevector, the first 6 carry 31, 17, 11, 0, 1 and 1%, and the other 132 together 39%.", "These are the 8 modes with the largest shares of the heat on this mesh of 125 wavevectors, each with its number of equivalent wavevectors, its frequency, speed and lifetime, and their joint share: branch 1 at q = (1/5, 0, 0), ×4, 14 cm⁻¹, 1.8 km/s, 16 ps, 11.1%; branch 2 at q = (1/5, 0, 1/5), ×8, 25 cm⁻¹, 1.7 km/s, 7.5 ps, 9.9%; branch 3 at q = (1/5, 0, 0), ×4, 28 cm⁻¹, 3.0 km/s, 4.3 ps, 8.0%; branch 1 at q = (1/5, 0, 1/5), ×8, 25 cm⁻¹, 1.4 km/s, 7.2 ps, 7.1%; branch 1 at q = (1/5, 1/5, 0), ×4, 19 cm⁻¹, 1.6 km/s, 9.1 ps, 4.5%; branch 2 at q = (1/5, 0, 0), ×4, 17 cm⁻¹, 1.9 km/s, 3.8 ps, 2.9%; branch 2 at q = (0, 0, 1/5), ×2, 20 cm⁻¹, 1.7 km/s, 5.3 ps, 2.5%; branch 1 at q = (0, 0, 1/5), ×2, 20 cm⁻¹, 1.7 km/s, 5.3 ps, 2.5%. The modes nearest Γ also stand for the longer waves that the mesh misses, so their shares, and those of the lowest frequencies, depend on the mesh. The four-phonon rates are sampled at random, so the lifetime and share of a mode that is scattered mostly that way can be far off.", "It would be 27% higher without four-phonon scattering, the same with one isotope of each element, and the same by relaxation times. Tunnelling between modes gives 83% of it, or 1.1 W/(m K), which is left out of the shares of the heat above. Our own correction for the longest sound waves, which phono3py's mesh samples poorly, gives 3% of the conductivity. In grains of 100 nm, whose walls scatter every phonon, it is 1.31 W/(m K), or 98% as much. That includes 1.1 W/(m K) of tunnelling, which was calculated again with the walls' scattering added to the modes' widths. Of the heat in those grains, tunnelling aside, half is carried below 29 cm⁻¹ and nine tenths below 205, and the lowest three branches carry 55%. Tunnelling isn't calculated again for the mean values without four-phonon scattering and with one isotope of each element, but is held at 1.1 W/(m K).", "By the fitted force constants, the lowest optical mode at Γ is 41 cm⁻¹, moving the atoms mostly perpendicular to c, with 68% of its kinetic energy on Ag, 15% on O and 13% on N; and the lowest mode of the waves that double the cell, at Z, is 33 cm⁻¹, moving the atoms mostly perpendicular to c, with 40% of its kinetic energy on Ag, 38% on O and 10% on N. Under 40 cm⁻¹ the fit can be off by tens of cm⁻¹, and can hide a weak instability. A mode can be low because its atoms are heavy, so these shares needn't show which atom is held most loosely.", "At 300 K its phonons are strongly damped. Heat then also shifts their frequencies, which is left out, and can change the value by a third or more. The widths and the four-phonon share may be too high, and the conductivity too low, since the crystal has stiff bonds, with phonons up to 3450 cm⁻¹, and where such bonds swing, as in a molecular ion, this method can overstate four-phonon scattering. Hydrogen's zero-point motion is large, and its effect on the force constants is left out. In our test, r²SCAN gave LiH 1.5 times its measured conductivity, and NaH 3 times a pressed pellet's.", "A separate calculation of its harmonic spectrum, by frozen waves, found no imaginary mode at its own wavevectors."]}, "run_times": {"this_property": ["Drawing of randomly displaced supercells: 4 s on 4 vCPUs (AMD EPYC).", "r²SCAN+rVV10 single point, 40 runs: from 8 s (138 atoms, 2 k-points) to 47 s (230 atoms, 2×2×2 k-mesh) on 16 vCPUs (AMD EPYC), summing to 11 min.", "r²SCAN DFPT permittivity and Born charges with their ground state (46 atoms, 24 k-points, further k-points of its own for the field's response): 26 s on 16 vCPUs (AMD EPYC).", "phono3py and FourPhonon, phonon Boltzmann transport with three-phonon scattering and randomly sampled four-phonon processes, after a fit of force constants to given forces (46 atoms, 125 three-phonon q-points): 8.9 min on 16 vCPUs (AMD EPYC).", "Together these used 5.4 vCPU-hours."]}}